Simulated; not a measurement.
{"formula": "ZrTaCo2", "space_group": "Amm2", "property": "optical response and colour of a metal", "method": {"name": "r²SCAN", "program": "dft", "known_error": "In our tests on 21 metals, its reflectance near 633 nm missed the measured one by 4 percentage points in the median, but by 19 to 28 in copper, TiN and AuAl₂, and in an earlier test by 38 in VN."}, "notes": ["The spectrum is that of independent particles, without local fields or spin–orbit coupling. The free electrons' damping isn't calculated, but taken as 0.1 eV. The transitions between bands are smeared by 0.1 eV, and their lifetimes, which would smooth peaks and dips, are left out.", "A reflectance is a flat surface's at normal incidence, and the colour is that of its mirror reflection in daylight. They and ε are means over polarisations. The film is free-standing and has that mean ε, and the sunlight is AM1.5G. The sphere is far smaller than the wavelength, and a value for a range is a mean over photon energy.", "These are the figures of the magnetic order that is given, and can change much with that order. The plasma energy and colour can be far off if the moments are false.", "The lowest plasmon is taken as the first energy at which ε₁ rises through zero with an ε₂ under 2, or under 5 if that zero is sharp. The strongest peak of energy loss can lie far higher. Over 8 eV ε₁ often grazes zero, so the plasmon can be many eV wide, and another zero could have counted. Its energy hasn't been tested against measurement.", "The remaining notes are on the crystal's structure and ground state.", "r²SCAN puts the magnetic metals Cr, Fe and Co too low in energy beside many of their compounds, so one that has been made can seem unstable, most of all where that element is among its competing phases.", "r²SCAN can give a metal moments that are too large, or that the real one lacks, and can choose the wrong order."], "values": {"unscreened_plasma_energy_of_free_electrons_eV": 3.87, "least_unscreened_plasma_energy_over_polarisations_eV": 3.2, "polarisation_of_plasmon_and_onset": "along b", "lowest_plasmon_eV": 17.51, "interband_onset_eV": null, "reflectance_percent": {"450 nm": 55, "550 nm": 53, "633 nm": 57, "650 nm": 57}, "permittivity_at_633_nm": {"ε1": 4.0, "ε2": 27}, "interband_ε2": {"0.5 eV": 46, "0.75 eV": 46, "1 eV": 40, "1.25 eV": 35, "1.5 eV": 31, "2 eV": 26, "3 eV": 22, "5 eV": 14}, "colour_CIELAB": {"L*": 79, "a*": 2, "b*": 0, "C*": 2}, "sunlight_absorbed_by_an_opaque_piece_percent": 42, "daylight_through_a_10_nm_film_percent": 18, "width_of_hyperbolic_range_eV": 0.0, "absorption_of_a_small_sphere_in_water_um2_per_um3": {"400 to 700 nm": 10, "700 to 1350 nm": 4.0}, "mean_interband_ε2_from_800_to_2500_nm": 40}, "structure": {"cell": {"a": 4.054, "b": 3.069, "c": 9.709}, "sites": [["Zr", "2a", 0, 0, 0], ["Ta", "2b", 0.5, 0, 0.2797], ["Co", "2a", 0, 0, 0.733], ["Co", "2b", 0.5, 0, 0.557]], "relaxed_in": "r²SCAN", "starting_structure": "a calculated one from the Alexandria database"}, "ground_state": {"method": "r²SCAN", "program": "dft", "energy_above_hull_meV_per_atom": 101, "magnetic_order": "ferrimagnetic"}, "notes_on_the_results": {"notes": ["The free electrons' plasma energy is 3.87 eV (3.9 along a, 4.4 along b and 3.2 along c). The plasmon is given for light polarised along b, where the crystal conducts best. That polarisation's ε₁ first rises through zero at 0.62 eV, but with an ε₂ of 50 that is too damped to count as a plasmon. The lowest zero that is sharp, or has little loss, is the plasmon at 17.51 eV.", "Up to 8 eV, the mean ε₂ of the transitions between bands has a local peak of 47 at 0.6 eV. For light polarised along b, the ε₂ of the transitions between bands is already over 1 at 0.3 eV, the lowest energy that is looked at, so no onset is given. A clear window, in which it stays under 1 just above the plasmon, is looked for only where the plasmon lies under 5 eV.", "At 633 nm, by axis, ε is 8.7 + 27i along a, −2.3 + 28i along b and 5.6 + 27i along c. Depending on the polarisation, it reflects 55% along a, 60% along b and 55% along c, a contrast of 5 points.", "The absorption of a small sphere of it in water has no strong, clear peak between 0.5 and 5 eV, but rises to 37 μm² per μm³ by 5 eV. The sphere's plasmon needs ε₁ near −3.5 and a small ε₂.", "From 3.45 eV to 4.10 eV, ε₁ is negative for one polarisation and positive for another, and that is the widest of several such stretches. But to count as hyperbolic it has to be larger in size than ε₂ in both, and no such range is 0.05 eV wide. Within that stretch it comes nearest at 3.91 eV, where ε is −1.6 + 14i along a, 1.4 + 17i along b and 1.6 + 14i along c.", "The remaining notes are on the crystal's structure and ground state.", "Another structure of this formula, one from Alexandria in space group P2_1/m, lies 16 meV per atom below the crystal."]}, "run_times": {"this_property": ["r²SCAN single point with independent-particle optics (4 atoms, 3,600 k-points, 1,800-point k-mesh for the optics, 70 bands, k·p interpolation between the k-points, spin-polarised): 70 s on 16 vCPUs (AMD EPYC)."]}}